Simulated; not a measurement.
{"formula": "PbMgCo2F8", "space_group": "P2/m", "property": "band gap", "method": {"name": "HSE06, without phonons or spin–orbit coupling, but for the values that name the coupling", "program": "dft", "known_error": "In our tests on 44 magnetic insulators of 3d metals, HSE06 missed the measured gap, mostly an edge of absorption, by 0.7 eV on average, and was usually too wide."}, "notes": ["Whether the gap is direct is judged in the zone of the magnetic cell, which is twice as large as the crystal's primitive cell and folds its bands.", "Excitations within a partly filled d shell can absorb light far below this gap.", "That is with the moments along c, and is only an estimate, since a magnet's band edges may be other states in the two methods.", "The remaining notes are on the crystal's structure and ground state.", "r²SCAN+U can choose the wrong magnetic order, or give one to a crystal that really has none."], "values": {"band_gap_eV": 4.93, "gap_type": "direct", "least_direct_gap_eV": 4.93, "band_gap_with_spin_orbit_eV": 4.91, "sizes_of_the_largest_moments_within_atomic_spheres_μB": {"Co": 2.65}}, "structure": {"cell": {"a": 4.847, "b": 6.716, "c": 4.893, "beta": 91.84}, "sites": [["Pb", "1a", 0, 0, 0], ["Mg", "1b", 0, 0.5, 0], ["Co", "2l", 0.5, 0.2667, 0.5], ["F", "2m", 0.374, 0, 0.7009], ["F", "2n", 0.3137, 0.5, 0.7143], ["F", "4o", 0.1882, 0.2918, 0.2234]], "relaxed_in": "r²SCAN+U (U = 2.3 eV on Co)", "starting_structure": "a calculated one from the Alexandria database"}, "ground_state": {"method": "r²SCAN+U", "program": "dft", "energy_above_hull_meV_per_atom": 80, "band_gap_eV": 3.74, "band_gap_with_spin_orbit_eV": 3.72, "magnetic_order": "antiferromagnetic"}, "notes_on_the_results": {"notes": ["The gap with spin–orbit coupling is HSE06's, less the 0.02 eV that the coupling takes from the gap in r²SCAN+U on this structure."]}, "run_times": {"this_property": ["HSE06 single point with band energies (24 atoms, 16 k-points, bands at 1 k-point, spin-polarised): 53 s on 16 vCPUs (Intel Xeon)."]}}